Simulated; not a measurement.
{"formula": "La2MnCo3", "space_group": "Cmcm", "property": "relaxed structure and formation energy", "method": {"name": "r²SCAN", "program": "dft", "known_error": "On magnetic metals in our tests, it missed measured formation enthalpies by 0.08 eV per atom and volumes by 2% on average. Its competing phases and elements may have used any of our builds. Put on one zero, their energies agreed within 0.13 meV per atom in nine of ten, but about one magnetic run in fifty ended in another state."}, "notes": ["A learned potential took the relaxation's first steps, and DFT finished it. No distortion of lower symmetry was looked for, except any that an order of spins or orbitals brings, so the crystal may be unstable against one.", "The hull is built from a list of measured and predicted phases of these elements, in the same method. Most of those were relaxed by a learned potential and then loosely by DFT, which in a few left the potential's cell as it was.", "In our tests the cohesive energies of 22 transition metals missed by 0.4 eV per atom on average, and a compound carries its elements' errors in proportion.", "The states at the Fermi level are averaged over about 0.1 eV.", "A label such as Co1 counts that element's sites, in the structure's order.", "Our list of phases has no other structure of this formula, so none was compared.", "r²SCAN puts the magnetic metals Cr, Fe and Co too low in energy beside many of their compounds, so one that has been made can seem unstable, most of all where that element is among its competing phases. In our tests, the formation energies of CoSb, Co₂P, Zr₂Co, HfCo₂, FeGe, FeSi and Cr₃Si lay about 0.1 to 0.2 eV per atom above measured ones, but those of Pt's alloys with Cr or Fe (CrPt₃, FePt, FePt₃ and Fe₃Pt) lay about as far below.", "r²SCAN can give a metal moments that are too large, or that the real one lacks, and can choose the wrong order."], "caution": "Some of these results are doubtful; see the notes after them.", "structure": {"cell": {"a": 5.051, "b": 10.002, "c": 8.47}, "sites": [["La", "8f", 0, 0.3355, 0.0611], ["Mn", "4a", 0, 0, 0], ["Co", "4c", 0, 0.8383, 0.25], ["Co", "8g", 0.2362, 0.0822, 0.25]], "relaxed_in": "r²SCAN", "before_relaxation": {"source": "a calculated one from the Alexandria database", "space_group": "P6_3/mmc", "cell": {"a": 5.421, "c": 7.959}, "sites": [["La", "4f", "1/3", "2/3", 0.0571], ["Mn", "2a", 0, 0, 0], ["Co", "6h", 0.8403, 0.6806, 0.25]]}}, "values": {"formation_energy_eV_per_atom": 0.084, "energy_above_hull_meV_per_atom": 194, "cohesive_energy_eV_per_atom": 4.13, "band_gap_eV": 0.0, "states_at_fermi_level_per_eV_per_atom": 0.9, "unenhanced_sommerfeld_coefficient_mJ_per_K2_per_mol_of_atoms": 2.12, "density_g_per_cm3": 7.91, "volume_Å3_per_atom": 17.83, "magnetic_order": "antiferromagnetic", "kind_of_order_is_decided_in_this_method": true, "net_moment_μB_per_formula_unit": 0.0, "dimensions_of_bonding": 3, "is_polar": false, "nearest_neighbours_Å": {"Co–Co": 2.39, "Mn–Co": 2.57, "La–Co": 2.99}, "neighbours": {"La": "9 Co at 2.99 to 3.23 Å, 3 Mn (2 at 3.06 and 1 at 3.40 Å) and 4 La (1 at 3.20, 2 at 3.22 and 1 at 3.45 Å)", "Mn": "6 Co (4 at 2.57 and 2 at 2.66 Å) and 6 La (4 at 3.06 and 2 at 3.40 Å) [icosahedron]", "Co1": "2 Mn at 2.66 Å, 4 Co (2 at 2.72 and 2 at 2.89 Å) and 6 La (4 at 2.99 and 2 at 3.16 Å) [icosahedron]", "Co2": "4 Co at 2.39 to 2.89 Å, 2 Mn at 2.57 Å and 6 La (2 at 3.07 and 4 at 3.23 Å) [icosahedron]"}, "lowest_mixture_of_other_formulas": [{"formula": "LaCo", "space_group": "P6_3/mmc", "share_of_atoms": 0.667, "formation_energy_eV_per_atom": -0.07, "structure_is_from": "our own calculations"}, {"formula": "MnCo2", "space_group": "Cmmm", "share_of_atoms": 0.167, "formation_energy_eV_per_atom": -0.151, "structure_is_from": "our own calculations"}, {"formula": "Mn2Co", "space_group": "I4/mmm", "share_of_atoms": 0.167, "formation_energy_eV_per_atom": -0.227, "structure_is_from": "our own calculations"}], "energy_above_that_mixture_meV_per_atom": 194}, "notes_on_the_results": {"notes": ["The crystal's relaxation began in space group P6_3/mmc with 12 atoms in the primitive cell, and didn't keep that symmetry.", "The formation energy is relative to double hcp La, antiferromagnetic δ-Mn (lower in r²SCAN than its usual form) and ferromagnetic fcc Co (lower in r²SCAN than its usual form).", "Against the structure on which the magnetic orders were first compared, the lowest one's relaxation strains the crystal by up to 8.6% and shifts atoms by up to 0.09 Å."]}, "run_times": {"relaxation_and_ground_state": ["The learned potential PET-OMat, first guess at the structure, which DFT may not use (12 atoms): 12 s on 4 vCPUs (Intel Xeon).", "r²SCAN single point, 7 runs (12 atoms, spin-polarised): from 16 s (75 k-points) to 77 s (245 k-points, light settings) on 4 vCPUs (Intel Xeon), summing to 4.4 min.", "r²SCAN single point, 27 runs (spin-polarised): from 10 s to 74 s (both of those: 12 atoms, 245 k-points, light settings) on 16 vCPUs, summing to 16 min.", "r²SCAN relaxation, 9 runs (spin-polarised): from 20 s (12 atoms, 245 k-points, 7 steps) to 66 s (24 atoms, 96 k-points, 7 steps) on 16 vCPUs, summing to 5.0 min.", "r²SCAN single point with band energies (24 atoms, 224 k-points, bands at 116 k-points, spin-polarised): 70 s on 16 vCPUs (AMD EPYC).", "Together these used 6.1 vCPU-hours."]}}